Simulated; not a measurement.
{"material": "Ge/Si₀.₇₈₁₂₅Ge₀.₂₁₈₇₅ on Si₀.₇₅Ge₀.₂₅(001)", "family": "junctions of silicon, germanium and tin", "design": {"substrate": "Si0.75Ge0.25", "face": "001", "first": "Ge", "second": "Si0.78125Ge0.21875"}, "junction": "Ge/Si₀.₇₈₁₂₅Ge₀.₂₁₈₇₅ on Si₀.₇₅Ge₀.₂₅(001)", "substrate": "Si0.75Ge0.25", "face": "001", "method": "VASP. Each layer is strained to the substrate's lattice and relaxed in r²SCAN+rVV10. Its band edges are HSE06's, plus the shift that spin–orbit coupling gives the valence edge in r²SCAN. A superlattice of the two, relaxed in r²SCAN, lines them up. An alloy's conduction edge is the centre of its lowest unfolded valley. Its valence edge comes from the centre of its cell's three top levels, split again by the standard three-band formula, with its parents' calculated splitting under this strain and the cell's own strength of spin–orbit coupling.", "check_against_measurements": {"summary": "Against 19 measured junctions on (001), the barrier for holes missed by 0.10 eV on average, which passed narrowly. Most were measured by only one laboratory each, 17 have pure silicon as one side, and only three differ in tin, by up to 10%. The four barriers for electrons all join silicon to alloys with at most 35% germanium, so those in germanium-rich or tin alloys are unchecked, as are junctions of germanium with its tin alloys, the (110) face and the gaps.", "properties": {"barrier for holes": {"bar": "met", "least_change_taken_as_resolved": "0.2 eV"}, "barrier for electrons": {"bar": "missed, with only four measured junctions against the six needed, though those were 0.05 eV off on average", "least_change_taken_as_resolved": "0.2 eV"}}}, "limits": "The atoms are at rest and the interfaces abrupt. Each layer is taken as coherent and uniform, whether or not it could be grown so. This method's gaps are mostly too small, by up to about 0.3 eV in cubic III–V compounds, 0.5 in cubic II–VI ones and 0.9 in ZnO, so it can close a narrow gap that is really open. Against the centre of the top levels in cells of 256 atoms, in r²SCAN without spin–orbit coupling, an alloy's valence edge was mostly within 0.04 eV, but up to 0.12 too low in alloys of very unlike anions, whose highest, partly localised level lay up to 0.18 above it. The small cell also mixes the valleys, so the conduction edge can lie 0.3 eV above the cell's lowest level, and is then uncertain by about 0.1.", "definition": "A barrier is the step in energy that a carrier meets in passing from the first layer into the second, as the mean of the superlattice's two interfaces. For electrons it is the second layer's conduction edge less the first's, and for holes the first layer's valence edge less the second's.", "barriers_eV": {"HSE06": {"electrons": -0.37, "holes": 0.743}, "HSE06 with spin–orbit coupling": {"electrons": -0.37, "holes": 0.81}}, "alignment_as_calculated": "of type II, with electrons in the second layer and holes in the first, whose edges lie 0.21 eV apart", "first_layer": {"material": "Ge", "cell": "four atoms", "unstrained_a_by_Vegards_law_A": 5.65, "mean_strain_in_plane_percent": -2.9, "strain_along_growth_axis_percent": 2.15, "mean_tensile_stress_in_plane_GPa": -4.7, "mean_bond_lengths_A": {"Ge–Ge": 2.417}, "band_gap_eV": {"HSE06": 0.681, "HSE06 with spin–orbit coupling": 0.583}, "HSE06_valleys_above_conduction_edge_eV": {"Δ": [-0.0, -0.0, 0.51], "L": [0.06, 0.06, 0.06, 0.06], "X": [0.22, 0.22, 0.67], "Γ": [0.43]}, "r2SCAN_splitting_of_top_two_valence_bands_eV": 0.148, "structure_before_relaxing": {"cell_A": [[3.879, 0.0, 0.0], [0.0, 3.879, 0.0], [0.0, 0.0, 5.809]], "symbols": ["Ge", "Ge", "Ge", "Ge"], "positions_A": [[0.0, 0.0, 0.726], [1.94, 0.0, 2.178], [1.94, 1.94, 3.63], [0.0, 1.94, 5.083]]}, "structure_after_relaxing": {"cell_A": [[3.879, 0.0, 0.0], [0.0, 3.879, 0.0], [0.0, 0.0, 5.771]], "symbols": ["Ge", "Ge", "Ge", "Ge"], "positions_A": [[-0.0, -0.0, 0.721], [1.94, 0.0, 2.164], [1.94, 1.94, 3.607], [0.0, 1.94, 5.05]]}}, "second_layer": {"material": "Si0.78125Ge0.21875", "cell": "one special quasirandom structure of 32 atoms", "unstrained_a_by_Vegards_law_A": 5.48, "mean_strain_in_plane_percent": 0.11, "strain_along_growth_axis_percent": -0.28, "mean_tensile_stress_in_plane_GPa": 0.4, "mean_bond_lengths_A": {"Ge–Ge": 2.433, "Si–Ge": 2.391, "Si–Si": 2.358}, "band_gap_eV": {"HSE06": 1.054, "HSE06 with spin–orbit coupling": 1.023}, "HSE06_valleys_above_conduction_edge_eV": {"Δ": [0.04, 0.05, 0.0], "X": [0.14, 0.15, 0.09], "L": [0.82, 0.82, 0.82, 0.83], "Γ": [2.09]}, "splitting_of_top_two_valence_bands_from_its_parents_under_this_strain_eV": 0.01, "small_cells_own_highest_level_above_the_valence_edge_eV": 0.001, "structure_before_relaxing": {"cell_A": [[7.758, 0.0, 0.0], [0.0, 7.758, 0.0], [0.0, 0.0, 10.949]], "symbols": ["Si", "Si", "Si", "Si", "Si", "Si", "Si", "Si", "Si", "Si", "Ge", "Si", "Si", "Si", "Ge", "Si", "Si", "Si", "Si", "Si", "Si", "Si", "Si", "Ge", "Ge", "Si", "Si", "Si", "Ge", "Ge", "Ge", "Si"], "positions_A": [[0.0, 0.0, 0.684], [1.94, 0.0, 2.053], [1.94, 1.94, 3.421], [0.0, 1.94, 4.79], [0.0, 0.0, 6.159], [1.94, 0.0, 7.527], [1.94, 1.94, 8.896], [0.0, 1.94, 10.264], [0.0, 3.879, 0.684], [1.94, 3.879, 2.053], [1.94, 5.819, 3.421], [0.0, 5.819, 4.79], [0.0, 3.879, 6.159], [1.94, 3.879, 7.527], [1.94, 5.819, 8.896], [0.0, 5.819, 10.264], [3.879, 0.0, 0.684], [5.819, 0.0, 2.053], [5.819, 1.94, 3.421], [3.879, 1.94, 4.79], [3.879, 0.0, 6.159], [5.819, 0.0, 7.527], [5.819, 1.94, 8.896], [3.879, 1.94, 10.264], [3.879, 3.879, 0.684], [5.819, 3.879, 2.053], [5.819, 5.819, 3.421], [3.879, 5.819, 4.79], [3.879, 3.879, 6.159], [5.819, 3.879, 7.527], [5.819, 5.819, 8.896], [3.879, 5.819, 10.264]]}, "structure_after_relaxing": {"cell_A": [[7.758, 0.0, 0.0], [0.0, 7.758, 0.0], [0.0, 0.0, 10.929]], "symbols": ["Si", "Si", "Si", "Si", "Si", "Si", "Si", "Si", "Si", "Si", "Ge", "Si", "Si", "Si", "Ge", "Si", "Si", "Si", "Si", "Si", "Si", "Si", "Si", "Ge", "Ge", "Si", "Si", "Si", "Ge", "Ge", "Ge", "Si"], "positions_A": [[0.001, 0.009, 0.693], [1.932, 0.023, 2.035], [1.933, 1.929, 3.409], [0.003, 1.932, 4.771], [-0.003, 0.007, 6.137], [1.932, 0.02, 7.483], [1.907, 1.932, 8.857], [-0.0, 1.931, 10.25], [-0.004, 3.869, 0.689], [1.913, 3.855, 2.059], [1.93, 5.829, 3.416], [-0.02, 5.827, 4.801], [0.021, 3.874, 6.118], [1.912, 3.859, 7.508], [1.932, 5.826, 8.881], [0.004, 5.826, 10.297], [3.878, -0.013, 0.712], [5.826, -0.0, 2.055], [5.826, 1.932, 3.415], [3.877, 1.913, 4.746], [3.882, 0.012, 6.141], [5.827, 0.025, 7.489], [5.85, 1.909, 8.879], [3.878, 1.909, 10.222], [3.883, 3.892, 0.709], [5.846, 3.878, 2.08], [5.83, 5.825, 3.422], [3.9, 5.846, 4.777], [3.858, 3.87, 6.122], [5.848, 3.856, 7.516], [5.825, 5.854, 8.905], [3.874, 5.845, 10.273]]}}, "superlattice_before_relaxing": {"cell_A": [[7.758, 0.0, 0.0], [0.0, 7.758, 0.0], [0.0, 0.0, 33.708]], "symbols": ["Ge", "Ge", "Ge", "Ge", "Ge", "Ge", "Ge", "Ge", "Ge", "Ge", "Ge", "Ge", "Ge", "Ge", "Ge", "Ge", "Ge", "Ge", "Ge", "Ge", "Ge", "Ge", "Ge", "Ge", "Ge", "Ge", "Ge", "Ge", "Ge", "Ge", "Ge", "Ge", "Ge", "Ge", "Ge", "Ge", "Ge", "Ge", "Ge", "Ge", "Ge", "Ge", "Ge", "Ge", "Ge", "Ge", "Ge", "Ge", "Si", "Si", "Si", "Si", "Si", "Si", "Si", "Si", "Si", "Si", "Ge", "Si", "Si", "Si", "Ge", "Si", "Si", "Si", "Si", "Si", "Si", "Si", "Si", "Ge", "Ge", "Si", "Si", "Si", "Ge", "Ge", "Ge", "Si", "Si", "Si", "Si", "Si", "Si", "Si", "Ge", "Si", "Si", "Si", "Si", "Si", "Ge", "Si", "Si", "Si"], "positions_A": [[0.0, 0.0, 0.721], [1.94, 0.0, 2.164], [1.94, 1.94, 3.607], [0.0, 1.94, 5.05], [0.0, 0.0, 6.493], [1.94, 0.0, 7.936], [1.94, 1.94, 9.379], [0.0, 1.94, 10.821], [0.0, 0.0, 12.264], [1.94, 0.0, 13.707], [1.94, 1.94, 15.15], [0.0, 1.94, 16.593], [0.0, 3.879, 0.721], [1.94, 3.879, 2.164], [1.94, 5.819, 3.607], [0.0, 5.819, 5.05], [0.0, 3.879, 6.493], [1.94, 3.879, 7.936], [1.94, 5.819, 9.379], [0.0, 5.819, 10.821], [0.0, 3.879, 12.264], [1.94, 3.879, 13.707], [1.94, 5.819, 15.15], [0.0, 5.819, 16.593], [3.879, 0.0, 0.721], [5.819, 0.0, 2.164], [5.819, 1.94, 3.607], [3.879, 1.94, 5.05], [3.879, 0.0, 6.493], [5.819, 0.0, 7.936], [5.819, 1.94, 9.379], [3.879, 1.94, 10.821], [3.879, 0.0, 12.264], [5.819, 0.0, 13.707], [5.819, 1.94, 15.15], [3.879, 1.94, 16.593], [3.879, 3.879, 0.721], [5.819, 3.879, 2.164], [5.819, 5.819, 3.607], [3.879, 5.819, 5.05], [3.879, 3.879, 6.493], [5.819, 3.879, 7.936], [5.819, 5.819, 9.379], [3.879, 5.819, 10.821], [3.879, 3.879, 12.264], [5.819, 3.879, 13.707], [5.819, 5.819, 15.15], [3.879, 5.819, 16.593], [0.001, 0.009, 18.008], [1.932, 0.023, 19.349], [1.933, 1.929, 20.723], [0.003, 1.932, 22.085], [7.756, 0.007, 23.452], [1.932, 0.02, 24.798], [1.907, 1.932, 26.171], [7.758, 1.931, 27.564], [7.755, 3.869, 18.004], [1.913, 3.855, 19.373], [1.93, 5.829, 20.73], [7.739, 5.827, 22.116], [0.021, 3.874, 23.432], [1.912, 3.859, 24.822], [1.932, 5.826, 26.195], [0.004, 5.826, 27.611], [3.878, 7.745, 18.027], [5.826, 7.758, 19.369], [5.826, 1.932, 20.729], [3.877, 1.913, 22.06], [3.882, 0.012, 23.456], [5.827, 0.025, 24.803], [5.85, 1.909, 26.194], [3.878, 1.909, 27.536], [3.883, 3.892, 18.023], [5.846, 3.878, 19.394], [5.83, 5.825, 20.736], [3.9, 5.846, 22.091], [3.858, 3.87, 23.436], [5.848, 3.856, 24.831], [5.825, 5.854, 26.219], [3.874, 5.845, 27.587], [0.001, 0.009, 28.937], [1.932, 0.023, 30.278], [1.933, 1.929, 31.653], [0.003, 1.932, 33.014], [7.755, 3.869, 28.933], [1.913, 3.855, 30.303], [1.93, 5.829, 31.659], [7.739, 5.827, 33.045], [3.878, 7.745, 28.956], [5.826, 7.758, 30.298], [5.826, 1.932, 31.658], [3.877, 1.913, 32.989], [3.883, 3.892, 28.952], [5.846, 3.878, 30.323], [5.83, 5.825, 31.666], [3.9, 5.846, 33.021]]}, "superlattice_after_relaxing": {"cell_A": [[7.758, 0.0, 0.0], [0.0, 7.758, 0.0], [0.0, 0.0, 33.708]], "symbols": ["Ge", "Ge", "Ge", "Ge", "Ge", "Ge", "Ge", "Ge", "Ge", "Ge", "Ge", "Ge", "Ge", "Ge", "Ge", "Ge", "Ge", "Ge", "Ge", "Ge", "Ge", "Ge", "Ge", "Ge", "Ge", "Ge", "Ge", "Ge", "Ge", "Ge", "Ge", "Ge", "Ge", "Ge", "Ge", "Ge", "Ge", "Ge", "Ge", "Ge", "Ge", "Ge", "Ge", "Ge", "Ge", "Ge", "Ge", "Ge", "Si", "Si", "Si", "Si", "Si", "Si", "Si", "Si", "Si", "Si", "Ge", "Si", "Si", "Si", "Ge", "Si", "Si", "Si", "Si", "Si", "Si", "Si", "Si", "Ge", "Ge", "Si", "Si", "Si", "Ge", "Ge", "Ge", "Si", "Si", "Si", "Si", "Si", "Si", "Si", "Ge", "Si", "Si", "Si", "Si", "Si", "Ge", "Si", "Si", "Si"], "positions_A": [[-0.005, 0.005, 0.705], [1.942, 0.0, 2.145], [1.941, 1.941, 3.591], [0.002, 1.939, 5.041], [0.001, -0.0, 6.487], [1.94, -0.0, 7.934], [1.94, 1.94, 9.38], [0.0, 1.941, 10.825], [0.001, -0.001, 12.268], [1.936, 0.0, 13.718], [1.936, 1.937, 15.168], [-0.006, 1.942, 16.619], [-0.005, 3.874, 0.698], [1.942, 3.878, 2.141], [1.941, 5.817, 3.59], [0.0, 5.819, 5.038], [0.001, 3.88, 6.486], [1.939, 3.88, 7.933], [1.94, 5.819, 9.38], [0.0, 5.818, 10.824], [0.001, 3.88, 12.273], [1.939, 3.879, 13.723], [1.935, 5.822, 15.168], [-0.001, 5.817, 16.627], [3.884, 0.003, 0.692], [5.816, 0.006, 2.154], [5.817, 1.941, 3.601], [3.877, 1.94, 5.043], [3.878, -0.001, 6.487], [5.819, -0.0, 7.933], [5.818, 1.94, 9.38], [3.879, 1.94, 10.827], [3.878, -0.0, 12.274], [5.823, -0.001, 13.714], [5.822, 1.937, 15.158], [3.886, 1.916, 16.601], [3.884, 3.876, 0.692], [5.816, 3.873, 2.15], [5.818, 5.817, 3.591], [3.879, 5.818, 5.04], [3.878, 3.88, 6.487], [5.819, 3.879, 7.933], [5.818, 5.819, 9.38], [3.879, 5.819, 10.827], [3.878, 3.88, 12.275], [5.819, 3.881, 13.72], [5.824, 5.822, 15.166], [3.88, 5.844, 16.607], [-0.006, 0.003, 18.009], [1.934, 0.023, 19.334], [1.933, 1.925, 20.718], [0.004, 1.932, 22.083], [7.756, 0.007, 23.45], [1.932, 0.021, 24.797], [1.906, 1.932, 26.171], [7.759, 1.929, 27.567], [7.754, 3.876, 18.022], [1.914, 3.857, 19.376], [1.933, 5.833, 20.728], [7.74, 5.827, 22.113], [0.022, 3.873, 23.43], [1.911, 3.859, 24.822], [1.931, 5.827, 26.196], [0.005, 5.828, 27.616], [3.886, 7.762, 18.018], [5.825, 7.757, 19.367], [5.827, 1.931, 20.728], [3.876, 1.911, 22.057], [3.882, 0.013, 23.456], [5.827, 0.026, 24.802], [5.851, 1.907, 26.195], [3.878, 1.908, 27.537], [3.884, 3.877, 18.028], [5.845, 3.88, 19.4], [5.828, 5.828, 20.739], [3.9, 5.848, 22.093], [3.857, 3.869, 23.435], [5.849, 3.855, 24.83], [5.826, 5.855, 26.221], [3.873, 5.847, 27.589], [0.002, 0.01, 28.945], [1.934, 0.025, 30.292], [1.935, 1.937, 31.665], [-0.002, 1.934, 33.01], [7.755, 3.867, 28.932], [1.911, 3.852, 30.302], [1.93, 5.82, 31.665], [7.733, 5.823, 33.036], [3.876, 7.746, 28.961], [5.824, 7.759, 30.302], [5.823, 1.935, 31.662], [3.88, 1.939, 33.0], [3.882, 3.891, 28.953], [5.848, 3.876, 30.322], [5.828, 5.822, 31.662], [3.904, 5.818, 33.018]]}, "run_times": ["r²SCAN+rVV10 relaxation of a strained layer in VASP, 2 runs (4 to 32 atoms): 169 to 871 s each on 16 vCPUs (Intel Xeon).", "r²SCAN and HSE06 levels of a strained layer in VASP, 2 runs (4 to 32 atoms): 178 to 1,171 s each on 16 vCPUs (AMD EPYC).", "r²SCAN levels of a strained layer, without and with spin–orbit coupling, in VASP, 2 runs (4 to 32 atoms): 91 to 585 s each on 16 vCPUs (AMD EPYC, Intel Xeon).", "r²SCAN relaxation of the superlattice in VASP (96 atoms): 895 s on 60 vCPUs (AMD EPYC)."]}